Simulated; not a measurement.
{"formula": "K2CuAl3F12", "space_group": "R-3m", "property": "Bader charges", "method": {"name": "r²SCAN, with Bader's analysis of the density", "program": "our DFT code", "known_error": "In our tests on over 100 crystals, our DFT code's and VASP's mean charges of an element differed by 0.01 e in the median, and by about 0.3 e at most, in perchlorates, where our DFT code's match a calculation with all the electrons."}, "notes": ["A Bader charge is not an oxidation state: in a salt it's usually smaller, and in an alloy it also counts how the atoms share the space.", "Our own script averages the atoms' charges, and gives any maximum of the density on a bond between two like atoms of a non-metal or metalloid to those atoms.", "The remaining notes are on the crystal's structure and ground state.", "r²SCAN puts Cu's and Ag's filled d levels too high, so such a compound's gap is typically 1 to 2 eV too narrow, and can close."], "values": {"mean_charges_e": {"K": 0.93, "Cu": 0.83, "Al": 2.64, "F": -0.89}, "mean_basin_volumes_Å3": {"K": 22.0, "Cu": 12.9, "Al": 3.0, "F": 14.2}}, "structure": {"cell": {"a": 6.977, "c": 16.886}, "sites": [["K", "6c", 0, 0, 0.3743], ["Cu", "3a", 0, 0, 0], ["Al", "9d", 0.5, 0, 0.5], ["F", "18h", 0.1263, 0.8737, 0.1668], ["F", "18h", 0.1667, 0.8333, 0.9377]], "relaxed_in": "r²SCAN", "starting_structure": "a calculated one from the Alexandria database"}, "ground_state": {"method": "r²SCAN", "program": "our DFT code", "energy_above_hull_meV_per_atom": 64, "magnetic_order": "none"}, "run_times": {"this_property": ["Our DFT code, r²SCAN single point with Bader charges (18 atoms, 196 k-points): 19 s on 4 vCPUs (Intel Xeon)."]}}